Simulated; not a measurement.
{"formula": "C6H14MgN8O14", "space_group": "P-1", "property": "Bader charges", "method": {"name": "r²SCAN+rVV10, with Bader's analysis of the density", "program": "our DFT code", "known_error": "In our tests on over 100 crystals, our DFT code's and VASP's mean charges of an element differed by 0.01 e in the median, and by about 0.3 e at most, in perchlorates, where our DFT code's match a calculation with all the electrons."}, "notes": ["Sites are numbered by element in the order of the structure's list, and are given only where an element's atoms differ by 0.05 e or more.", "A Bader charge is not an oxidation state: in a salt it's usually smaller, and in an alloy it also counts how the atoms share the space.", "Our own script averages the atoms' charges, and gives any maximum of the density on a bond between two like atoms of a non-metal or metalloid to those atoms.", "The remaining notes are on the crystal's structure and ground state.", "In a crystal of molecules, the gap in r²SCAN+rVV10 was typically 35 to 45% narrower than by G₀W₀ in our tests."], "caution": "The crystal's structure or ground state is in some doubt; see the notes after the results.", "values": {"mean_charges_e": {"Mg": 1.78, "C": 0.62, "O": -0.84, "N": -0.2, "H": 0.56}, "charges_of_unlike_sites_e": {"C1": 0.56, "C2": 0.38, "C3": 0.91, "O1": -0.52, "O2": -1.28, "O3": -1.3, "O4": -0.5, "O5": -1.29, "O6": -0.48, "O7": -0.5, "N1": 0.3, "N2": 0.32, "N3": -0.71, "N4": -0.69, "H1": 0.62, "H2": 0.63, "H3": 0.13, "H4": 0.64, "H5": 0.63, "H6": 0.64, "H7": 0.62}, "mean_basin_volumes_Å3": {"Mg": 4.5, "C": 8.2, "O": 16.3, "N": 10.1, "H": 2.6}}, "structure": {"cell": {"a": 6.138, "b": 7.788, "c": 8.955, "alpha": 76.14, "beta": 80.4, "gamma": 78.33}, "sites": [["Mg", "1a", 0, 0, 0], ["C", "2i", 0.2832, 0.6735, 0.4629], ["C", "2i", 0.3498, 0.6729, 0.6042], ["C", "2i", 0.4605, 0.2405, 0.44], ["O", "2i", 0.0662, 0.5427, 0.7531], ["O", "2i", 0.1512, 0.218, 0.9691], ["O", "2i", 0.1016, -0.0102, 0.7701], ["O", "2i", 0.1626, 0.1167, 0.4218], ["O", "2i", 0.2878, 0.8289, 0.0596], ["O", "2i", 0.3513, 0.5502, 0.8637], ["O", "2i", 0.3868, 0.1948, 0.2129], ["N", "2i", 0.2518, 0.5856, 0.7495], ["N", "2i", 0.3277, 0.1822, 0.3523], ["N", "2i", 0.4219, 0.7527, 0.3469], ["N", "2i", 0.4226, 0.1936, 0.5941], ["H", "2i", -0.0079, 0.0281, 0.3001], ["H", "2i", 0.0868, 0.3371, 0.9164], ["H", "2i", 0.1456, 0.6194, 0.4413], ["H", "2i", 0.2088, 0.0657, 0.7074], ["H", "2i", 0.2268, 0.2314, 0.0512], ["H", "2i", 0.3599, 0.8006, 0.1557], ["H", "2i", 0.3703, 0.7528, 0.9917]], "relaxed_in": "r²SCAN+rVV10", "starting_structure": "a measured one from the Crystallography Open Database"}, "ground_state": {"method": "r²SCAN+rVV10", "program": "our DFT code", "energy_above_hull_meV_per_atom": 464, "magnetic_order": "none"}, "notes_on_the_results": {"notes": ["The remaining notes are on the crystal's structure and ground state.", "The crystal's relaxation moved far from the starting structure."]}, "run_times": {"this_property": ["Our DFT code, r²SCAN+rVV10 single point with Bader charges (43 atoms, 100 k-points): 34 s on 16 vCPUs (Intel Xeon)."]}}